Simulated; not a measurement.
{"formula": "Y4Sb2TeSe", "space_group": "P2/m", "property": "Bader charges", "method": {"name": "r²SCAN+rVV10, with Bader's analysis of the density", "program": "our DFT code", "known_error": "In our tests on over 100 crystals, our DFT code's and VASP's mean charges of an element differed by 0.01 e in the median, and by about 0.3 e at most, in perchlorates, where our DFT code's match a calculation with all the electrons."}, "notes": ["Sites are numbered by element in the order of the structure's list, and are given only where an element's atoms differ by 0.05 e or more.", "A Bader charge is not an oxidation state: in a salt it's usually smaller, and in an alloy it also counts how the atoms share the space.", "Our own script averages the atoms' charges, and gives any maximum of the density on a bond between two like atoms of a non-metal or metalloid to those atoms.", "Electrons between the atoms, as in an electride, count as an atom's unless the density has a maximum there.", "The values leave out spin–orbit coupling."], "values": {"mean_charges_e": {"Y": 1.71, "Sb": -1.86, "Te": -1.52, "Se": -1.58}, "charges_of_unlike_sites_e": {"Sb1": -1.83, "Sb2": -1.89}, "mean_basin_volumes_Å3": {"Y": 16.8, "Sb": 40.9, "Te": 40.1, "Se": 34.6}}, "structure": {"cell": {"a": 7.408, "b": 4.299, "c": 7.448, "beta": 109.47}, "sites": [["Y", "2m", 0.2464, 0, 0.7404], ["Y", "2n", 0.2523, 0.5, 0.2585], ["Sb", "1a", 0, 0, 0], ["Sb", "1f", 0, 0.5, 0.5], ["Te", "1e", 0.5, 0.5, 0], ["Se", "1g", 0.5, 0, 0.5]], "relaxed_in": "r²SCAN+rVV10", "starting_structure": "a calculated one from the Alexandria database"}, "ground_state": {"method": "r²SCAN+rVV10", "program": "our DFT code", "energy_above_hull_meV_per_atom": 26, "magnetic_order": "none"}, "run_times": {"this_property": ["Our DFT code, r²SCAN+rVV10 single point with Bader charges (8 atoms, 384 k-points): 17 s on 16 vCPUs (AMD EPYC)."]}}